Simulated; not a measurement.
{"formula": "Ca3MgO4", "space_group": "Cmmm", "property": "point defect", "of": {"defect": "Mg on Ca's site", "site": ["Ca", "4f", 0.25, 0.25, 0.5]}, "method": {"name": "r²SCAN supercell at one k-point, searched from several starting structures in PBEsol, corrected for its size, and set against HSE06's band edges", "program": "VASP 6.6.1, with our DFT code for the band edges and the permittivity, and pydefect 0.10.1 for the correction"}, "notes": ["An electron that might trap itself beside it wasn't sought. Only the nearest neighbours are listed, so longer bonds may be left out. HSE06 often makes so wide a gap too narrow, by a few tenths of an eV or, in the widest, by over 2 eV, so levels may lie further from one edge or both than is given, and one just inside the true gap may be missed. The edges' error also passes into the formation energies of charged states, and of those with a shallow or localised carrier.", "The remaining notes are on the crystal's structure and ground state.", "The gap in r²SCAN is typically 20 to 30% too narrow, by our tests."], "caution": "Some of these results are doubtful; see the notes after them.", "structure": {"cell": {"a": 6.602, "b": 9.329, "c": 3.302}, "sites": [["Ca", "2a", 0, 0, 0], ["Ca", "4f", 0.25, 0.25, 0.5], ["Mg", "2b", 0.5, 0, 0], ["O", "4h", 0.2641, 0, 0.5], ["O", "4i", 0, 0.2577, 0]], "relaxed_in": "r²SCAN", "starting_structure": "a calculated one from the Alexandria database"}, "values": {"host_band_gap_eV": 5.61, "stable_charges": [0], "transition_levels": [], "formation_energy_with_fermi_level_at_valence_band_top_eV": {"0": 0.16}, "formation_energy_with_fermi_level_in_mid_gap_eV": 0.16, "growth_for_these_energies": {"favours_the_defect": "most", "chemical_potentials_from_elements_at_0_K_eV": {"Mg": 0.0, "Ca": -0.49}, "in_equilibrium_with": ["the phases into which the crystal would decompose, in its place", "solid CaO from the Materials Project", "solid MgO from the Materials Project"]}}, "ground_state": {"method": "r²SCAN", "program": "our DFT code", "energy_above_hull_meV_per_atom": 85, "magnetic_order": "none"}, "notes_on_the_results": {"notes": ["Charges from +2 to −2 were calculated, in a supercell of 72 atoms whose images lie 9.9 Å apart. There, at one mean-value k-point, away from Γ, VASP relaxed 18 defect structures with PBEsol, and then, with r²SCAN, the best at each charge that the defect held. A relaxation stops, often at its first step in the second functional, once it is predicted to gain under 4 meV more in the first or 8 meV in the second, and that gain is counted. One that runs out of steps may have up to 50 meV left. The size correction (after Kumagai and Oba) uses a static permittivity of 16.3 to 19.0 by axis. Of two sites it is on the one that is lowest at a charge of 0, by 0.34 eV in PBEsol. Its other charges were started only there, and on another site its levels may differ.", "Aligned by the mean electrostatic potential, HSE06's valence-band top lies 0.76 eV below r²SCAN's, and its conduction-band bottom 0.38 eV above r²SCAN's, whose gap is 4.47 eV with the supercell's settings. Unless it is said below, a deep level stays put while those edges move, so its depth changes by that edge's shift.", "At a charge of 0, it has 6 O at 2.22 Å, where Ca had 6 O at 2.34 Å. At a charge of +1 the defect has the localised hole. It is shared by two O, which close from 3.04 to 2.68 Å and hold 46% and 41% of its orbital.", "At a charge of +2 it or the atoms near it can rearrange, but the best such structure that was found misses being stable by 0.54 eV where it comes nearest: it has 6 O at 2.02 to 2.36 Å, where Ca had 6 O at 2.34 Å, and lies 0.3 Å off the site, and 2 O atoms have moved 0.7 to 0.9 Å off their sites, and two O have formed a bond of 1.55 Å.", "These energies put the crystal 85 meV per atom above its competing phases of other formulas, so it is taken as level with them, which narrows the chemical potentials' range or fixes them.", "The following capture's numbers are only for information, and aren't settled, since the energy of one of its two charges isn't. At a charge of +1 the defect can capture an electron from the conduction-band bottom, which frees 5.17 eV. The atoms then move, by 1.8 amu^½ Å in mass-weighted distance, and give 1.23 eV to phonons, so the emission peaks at 3.94 eV. Of that relaxation, 0.45 eV is the correction for the cell's size, mostly for the ions' polarisation beyond it. The motion and its forces are only those within the cell. By the forces that set off that motion, the phonons' mean energy is 54 meV, and so the Huang–Rhys factor is 23. That makes the band 0.61 eV wide at half its height in the cold, and 0.69 eV at 300 K. The two states' parabolas cross 3.2 eV up, which is the classical barrier to capture without light. Any error in HSE06's gap passes into these energies.", "A hole traps itself beside it by 0.44 eV, and in the perfect crystal by 0.32 eV, so the defect hardly binds it, and the energy and levels at a charge of +1 aren't counted.", "These numbers aren't settled, and are only for information. With the Fermi level at the valence-band top, the formation energy came out at 0.26 eV at a charge of +2 and −0.29 eV at +1. A localised carrier's energy is from an orbital of the distorted cell without it, and moves with its band edge from r²SCAN to HSE06. Counted from the valence-band top, the runs put the level (+1/0) at 0.44 eV.", "O₂ is taken as no richer than at 1000 K and 1 bar, and all else is at 0 K. No growth is in equilibrium with so unstable a crystal. Its own atoms' chemical potentials are on average 0.08 eV higher than those that are used, and one element's may be many times that, which would shift the formation energies, but not the levels."], "on_the_method": {"known_error": "This sort of defect wasn't checked systematically, but donors' levels deeper than 0.1 eV were 0.4 eV from measured ones on average, and anion vacancies' 0.6 eV; formation energies were 0.5 eV off for Schottky and Frenkel pairs, nearly all in halides, and a like calculation of neutral oxygen vacancies was 0.8 eV off."}}, "run_times": {"this_property": ["Our DFT code, r²SCAN single point (8 atoms, 96 k-points): 4 s on 4 vCPUs (AMD EPYC).", "Our DFT code, HSE06 single point with band energies (8 atoms, 54 k-points, bands at 1 k-point): 13 s on 16 vCPUs (AMD EPYC).", "Our DFT code, r²SCAN single point with band energies (8 atoms, 225 k-points, bands at 4 k-points): 6 s on 4 vCPUs (AMD EPYC).", "Our DFT code, r²SCAN DFPT Γ-point phonons, permittivity and Born charges with their ground state (8 atoms, 96 k-points, further k-points of its own for the field's response): 14 s on 16 vCPUs (AMD EPYC).", "pydefect, finite-size charge corrections, 18 runs: 2 to 6 s each on 4 vCPUs (AMD EPYC), summing to 52 s.", "Its runs, timed or not, include those on the perfect crystal, and any on an element, but not those behind its hull of competing phases."]}}